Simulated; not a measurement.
{"formula": "TlScSn2Cl8", "space_group": "P-1", "property": "electric field gradients and quadrupole couplings", "method": {"name": "r²SCAN+rVV10", "program": "dft", "known_error": "In our tests on 74 crystals, 83 quadrupole couplings of various elements lay typically 10% from the measured ones, and within 25% four times in five, though small ones can be far off."}, "notes": ["The gradients are for atoms at rest. Vzz is the tensor's principal value of largest size. A coupling is the size of eQVzz/h, for the isotope's tabulated quadrupole moment Q (Stone, IAEA, INDC(NDS)-0833, 2021). A site's number counts its element's sites in the structure's order.", "Spin–orbit coupling is left out, which can move the gradients at and beside Tl and Sn. In our tests it moved some heavy elements' by next to nothing, and Bi's in Bi₂Se₃ by over half.", "We haven't compared a gradient at Tl with measurement, so the known error doesn't cover it.", "The remaining notes are on the crystal's structure and ground state.", "The gap of a halide in r²SCAN+rVV10 is typically 25 to 35% too narrow, by our tests."], "caution": "Some of these results are doubtful; see the notes after them.", "structure": {"cell": {"a": 5.988, "b": 6.92, "c": 8.146, "alpha": 92.56, "beta": 105.58, "gamma": 93.44}, "sites": [["Tl", "1a", 0, 0, 0], ["Sc", "1b", 0, 0, 0.5], ["Sn", "2i", 0.5311, 0.5767, 0.2652], ["Cl", "2i", 0.2075, 0.2224, 0.3564], ["Cl", "2i", 0.1549, 0.7192, 0.3787], ["Cl", "2i", 0.3498, 0.0509, 0.7628], ["Cl", "2i", 0.2472, 0.596, -0.0299]], "relaxed_in": "r²SCAN+rVV10", "starting_structure": "a calculated one from the Alexandria database"}, "values": {"sites": {"Tl": {"Vzz_1e21_V_per_m2": -10.5, "asymmetry": 0.18}, "Sc": {"Vzz_1e21_V_per_m2": 2.38, "asymmetry": 0.72, "isotope": "45Sc", "quadrupole_coupling_size_MHz": 12.7, "highest_NQR_line_MHz": 2.57}, "Sn": {"Vzz_1e21_V_per_m2": -14.3, "asymmetry": 0.41}, "Cl1": {"Vzz_1e21_V_per_m2": -6.79, "asymmetry": 0.64, "Vzz_axis": "at 88° to its shortest bond (to Sc)", "isotope": "35Cl", "quadrupole_coupling_size_MHz": 13.4, "highest_NQR_line_MHz": 7.15}, "Cl2": {"Vzz_1e21_V_per_m2": 8.68, "asymmetry": 0.07, "Vzz_axis": "at 22° to its shortest bond (to Sc)", "isotope": "35Cl", "quadrupole_coupling_size_MHz": 17.1, "highest_NQR_line_MHz": 8.58}, "Cl3": {"Vzz_1e21_V_per_m2": 6.83, "asymmetry": 0.96, "Vzz_axis": "at 67° to its shortest bond (to Sc)", "isotope": "35Cl", "quadrupole_coupling_size_MHz": 13.5, "highest_NQR_line_MHz": 7.71}, "Cl4": {"Vzz_1e21_V_per_m2": 9.19, "asymmetry": 0.77, "Vzz_axis": "at 17° to its shortest bond (to Sn)", "isotope": "35Cl", "quadrupole_coupling_size_MHz": 18.2, "highest_NQR_line_MHz": 9.94}}}, "ground_state": {"method": "r²SCAN+rVV10", "program": "dft", "energy_above_hull_meV_per_atom": 35, "magnetic_order": "none"}, "notes_on_the_results": {"notes": ["By Löwdin's projections, Cl2's p orbital along the axis of Vzz holds 1.72 electrons, and the two across it 1.88 each on average; Cl3's p orbital along the axis of Vzz holds 1.72 electrons, and the two across it 1.85 each on average; Cl4's p orbital along the axis of Vzz holds 1.68 electrons, and the two across it 1.86 each on average. These counts move charge from anions to cations, so they compare only between sites with like neighbours, and to about 0.03 electron. In our tests an imbalance of under 0.2 electron followed the gradient poorly.", "Where the asymmetry is near 1, Vzz's sign and axis say little.", "The remaining notes are on the crystal's structure and ground state.", "The crystal's relaxation moved far from the starting structure."]}, "run_times": {"this_property": ["r²SCAN+rVV10 single point with electric field gradients (12 atoms, 144 k-points): 12 s on 16 vCPUs (Intel Xeon).", "r²SCAN+rVV10 single point (12 atoms, 144 k-points): 21 s on 16 vCPUs (Intel Xeon).", "Together these used 8.8 vCPU-minutes."]}}